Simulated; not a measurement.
{"formula": "SrPd2Ga3", "space_group": "Cmcm", "property": "plasma frequency and Fermi velocity", "method": {"name": "r²SCAN", "program": "The DFT code and BoltzTraP2 26.3.1", "known_error": "In our tests on 28 metals, its plasma frequencies missed the measured ones by 13% in the median and were mostly too high, most of all in the magnets Fe and FeSn, at 1.7 and 2.6 times the measured."}, "notes": ["BoltzTraP2 interpolated the bands from 1053 irreducible k-points. The sums over the Fermi surface are at 300 K, without spin–orbit coupling. The plasma frequency is Drude's, unscreened. All electrons are taken to have one mean free path λ, which isn't calculated. Correlations that make electrons heavier are left out."], "structure": {"cell": {"a": 10.253, "b": 8.09, "c": 5.556}, "sites": [["Sr", "4c", 0, 0.1638, 0.25], ["Pd", "8e", 0.291, 0, 0], ["Ga", "4c", 0, 0.5655, 0.25], ["Ga", "8g", 0.1829, 0.7804, 0.25]], "relaxed_in": "r²SCAN", "starting_structure": "a calculated one from the Alexandria database"}, "values": {"plasma_frequency_eV": 4.11, "rms_fermi_velocity_1e5_m_per_s": 5.42, "resistivity_times_mean_free_path_1e-16_ohm_m2": 17.2, "lowest_plasma_frequency_eV": 3.55, "highest_plasma_frequency_eV": 4.44, "resistivity_times_mean_free_path_along_best_axis_1e-16_ohm_m2": 14.3, "resistivity_times_mean_free_path_along_worst_axis_1e-16_ohm_m2": 20.2}, "ground_state": {"method": "r²SCAN", "program": "dft", "energy_above_hull_meV_per_atom": 28, "magnetic_order": "none"}, "notes_on_the_results": {"notes": ["The plasma frequency is 4.44 eV along b, 4.28 along a and 3.55 along c, with a root mean square of 4.11. On their own k-mesh, these sums have 0.42 states per eV and atom at the Fermi level.", "The resistivity times λ is 14.3 × 10⁻¹⁶ Ω m² along b, 18.2 along a and 20.2 along c, with a harmonic mean of 17.2."]}, "run_times": {"this_property": ["r²SCAN single point with band energies, 7 runs (12 atoms, 192 k-points): from 11 s (bands at 64 k-points) to 38 s (bands at 1,053 k-points) on 16 vCPUs (AMD EPYC), summing to 2.9 min.", "BoltzTraP2, band interpolation and Boltzmann transport, 4 runs (12 atoms): from 5 s (5 bands, 64 irreducible k-points) to 9 s (6 bands, 1,053 irreducible k-points) on 4 vCPUs (Intel Xeon), summing to 25 s.", "Together these used 47 vCPU-minutes."]}}